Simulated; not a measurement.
{"step": "cyclo[CCHCHCHCH]* → cyclo[CCCHCHCH]* + H*", "face": "CoAl(110)", "about": "Part of a network of reactions for the thermal atomic layer deposition of CoAl on itself. The slab was cut from the crystal at rev-vdW-DF2's lattice (a = 2.839 Å), and is 6.2 Å thick, with its lowest 50% of atoms held and Al and Co outermost. It's the face that NiAl and RhAl have lowest in rev-vdW-DF2, and its surface energy is 5% above that of CoAl's own lowest, (210), at the middle of the film's range of chemical potentials. In rev-vdW-DF2's tests of this slab with Cl, CO and an adatom, a finer k-mesh than the energies' moved an energy of adsorption by up to 0.02 eV (0.8%), a wider cell (where the site was the same) by 0.006 eV (0.3%), and more held layers by 0.04 eV (1.9%), where the percentages are of those energies' mean size. The clean slab has no moment in rev-vdW-DF2, but r²SCAN+rVV10 has a magnetic state that is 41 meV an atom lower, which isn't used.", "method": "Plane-wave PAW DFT in our DFT code. rev-vdW-DF2 made the structures and vibrations, from starts that learned potentials proposed, and r²SCAN+rVV10, optB88-vdW and RPBE are single points on those structures. optB88-vdW is close kin to rev-vdW-DF2, so their agreement shows little, and RPBE has no dispersion, so it binds large fragments too weakly. A star marks what is adsorbed. Each fragment is alone in its cell on a clean face, where a film that grows is crowded and rough. Energies are electronic, with no zero-point energy unless they say so. The slab is Al32Co32, with its lowest 32 atoms held, in a cell of 0.91 nm² by 25 Å, with a dipole correction. Its k-mesh is 2×2 shifted for structures and 3×3 shifted for energies, which are extrapolated from a Gaussian smearing of 0.2 eV. Each energy had a search for lower electronic states. rev-vdW-DF2's also tested for a magnet, and the other methods have spin only where it found one. Wavenumbers are with the slab held still, so by the reduced mass the stretch of a bond to one of its atoms is too low, by up to about half where that atom is much the lighter. Reactants and products are each at their lowest found, and apart, from runs that aren't among those timed here. Atoms count as bonded within 1.22 times the sum of their covalent radii plus 0.1 Å, and hollows of different stacking aren't told apart.", "search": "The learned potential PET-MAD began 18 scans and 40 guesses with the bonds half made, and refined the lowest, which it also tried at 24 other places. Another learned potential climbed from 32 copies of the lowest tops. DFT tried 3 of the lowest paths, and a lower one may exist. Moves between sites and conformers are taken to be faster than the step. One calculator jumped between all these structures, which is the likely cause of any warning on its trajectory's energy.", "known_errors": ["Against 15 barriers of small molecules on Ru, Rh, Ir and NiAl, derived from measurements (three are those of functionals that match molecular beams, one of them RPBE), the mean absolute error was 0.41 eV (46% of the mean size) in rev-vdW-DF2, 0.50 (55%) in r²SCAN+rVV10, 0.35 (39%) in optB88-vdW and 0.16 (18%) in RPBE. On average rev-vdW-DF2 put the 7 from the gas 0.56 eV (77%) too low, the 5 splittings on the surface 0.29 eV (31%) too low and the 3 recombinations 0.28 eV (22%) too high. In rev-vdW-DF2, 29 differences between them of over 0.2 eV (0.87 on average) were 58% off, and 86% had the right sign. So rev-vdW-DF2 missed our pass mark (0.2 eV and 25%, with differences under 50% off and 85% right in sign). RPBE met it. Trends between faces are barely tested. No measured case had a halogen, a precursor or a large ligand, or was on Mo or a silicide.", "A random 162 steps were searched again on PET-MAD alone, about three times as hard and from another seed. In rev-vdW-DF2 its top was over 0.1 eV lower (about 14% of a typical barrier) in 24, and that much higher in 11. Only 10 of the lower ones were converged saddles that lead to the products, and those were at most 0.5 eV lower.", "As a test of the program alone, VASP made r²SCAN+rVV10 single points on the same structures for 1099 steps of smaller fragments without spin. Its barriers differed from our DFT code's by a mean 0.004 eV (0.6% of their mean size), and by at most 0.03."], "outcome": "The top is a saddle that was converged on DFT's forces, with a negative curvature along its mode. DFT relaxations from its two sides gave the structures before and after it. Those could stop at 0.05 eV/Å, so either may be a shelf and no true minimum.", "top_above_the_reactants_eV": {"rev-vdW-DF2": 0.43, "r²SCAN+rVV10": 0.28, "optB88-vdW": 0.46, "RPBE": 0.31, "range": "0.18 eV, 49% of their mean size (0.18 eV without RPBE)"}, "reaction_energy_eV": {"rev-vdW-DF2": -0.44, "r²SCAN+rVV10": -0.65, "optB88-vdW": -0.42, "RPBE": -0.54, "range": "0.23 eV, 45% of their mean size (0.23 eV without RPBE)", "signs": "agree"}, "rates": {"about": "By transition-state theory, at kT/h over the highest in free energy of the top and the two sides, with no tunnelling, diffusion or count of equivalent paths. Where two fragments meet, a constant is per site, and is to be multiplied by both coverages. The adsorbate's atoms vibrate harmonically on a rigid slab, with imaginary modes and those under 50 cm⁻¹ raised to that, which understates the entropy of what is loosely bound.", "°C": [200, 300, 400], "forward": {"rev-vdW-DF2_zero_point_change_to_the_top_eV": -0.14, "rev-vdW-DF2_prefactor_over_the_top_at_300_°C_per_s": "1.1e+13", "log10_rate_constant_per_s": {"rev-vdW-DF2": [9.9, 10.5, 10.9], "r²SCAN+rVV10": [11.5, 11.8, 12.0], "optB88-vdW": [9.5, 10.2, 10.7], "RPBE": [11.1, 11.5, 11.8], "range": [2.0, 1.6, 1.3], "range_without_RPBE": [2.0, 1.6, 1.3]}}, "backward": {"rev-vdW-DF2_zero_point_change_to_the_top_eV": 0.0, "rev-vdW-DF2_prefactor_over_the_top_at_300_°C_per_s": "5.1e+12", "log10_rate_constant_per_s": {"rev-vdW-DF2": [3.4, 5.1, 6.2], "r²SCAN+rVV10": [2.8, 4.6, 5.8], "optB88-vdW": [3.3, 5.0, 6.1], "RPBE": [3.6, 5.2, 6.3], "range": [0.8, 0.6, 0.5], "range_without_RPBE": [0.6, 0.5, 0.4]}}}, "in_rev-vdW-DF2": {"apart": {"cyclo[CCHCHCHCH]*": "C to 1 Al and 2 Co; C to 1 Co (×2)", "cyclo[CCCHCHCH]*": "C to 2 Al and 1 Co (×2)", "H*": "H to 2 Co"}, "along_the_path": {"before": {"eV_against_the_top_on_the_structures_mesh": -0.1, "parting_C2–H3_Å": 1.2, "bonded": "C to 2 Al and 1 Co; C to 1 Al and 1 Co; H to 1 Co"}, "top": {"eV_against_the_top_on_the_structures_mesh": 0.0, "parting_C2–H3_Å": 1.5, "bonded": "C to 2 Al and 1 Co (×2); H to 1 Co"}, "after": {"eV_against_the_top_on_the_structures_mesh": -0.5, "parting_C2–H3_Å": 2.37, "bonded": "C to 2 Al and 1 Co (×2); H to 2 Al and 1 Co"}}, "at_the_top": {"bonds_to_the_slab_Å": {"C1–Co(s)": [2.03], "C1–Al(s)": [2.07, 2.23], "C2–Co(s)": [2.0], "C2–Al(s)": [2.08, 2.51], "H3–Co(s)": [1.51]}, "own_bonds_Å": {"C1–C2": 1.54, "C2–C4": 1.43, "C4–H5": 1.09, "C4–C6": 1.4, "C6–H7": 1.09, "C1–C8": 1.43, "C6–C8": 1.4, "C8–H9": 1.09}, "bader_charge_e": -1.46, "bader_charges_e": {"C1": -0.83, "C2": -0.61, "H3": -0.02, "C4": -0.04, "H5": 0.04, "C6": -0.03, "H7": 0.04, "C8": -0.03, "H9": 0.04}, "work_function_eV": {"clean": 5.0, "with_it": 4.66}, "d_band_centre_of_the_bonded_atoms_when_clean_eV": -0.72, "largest_move_of_a_slab_atom_Å": 0.11, "wavenumbers_cm-1": "741i 81 132 154 259 293 326 436 579 600 724 769 798 813 883 891 1052 1071 1106 1178 1268 1396 1414 1841 3107 3117 3129", "structure_Å": "C1 0.00 0.00 1.36; C2 1.46 -0.47 1.43; H3 1.97 -1.88 1.27; C4 1.86 -0.29 2.79; H5 2.83 -0.58 3.18; C6 0.79 0.24 3.53; H7 0.82 0.49 4.59; C8 -0.33 0.40 2.69; H9 -1.29 0.81 2.99; Al(s) 1.41 0.97 -0.07; Al(s) -0.29 -1.50 -0.04; Co(s) -1.04 0.85 -0.16; Co(s) 2.25 -1.42 -0.14"}}, "run_times": ["a search for a fragment's poses with the learned potential PET-MAD (73 atoms): 525 s on 16 vCPUs (AMD EPYC).", "a search for a step's saddles with the learned potential PET-MAD (73 atoms): 1,340 s on 16 vCPUs (AMD EPYC).", "rev-vdW-DF2 search for a saddle and its ends in our DFT code, with the learned potential PET-MAD choosing the steps, 2 runs (73 atoms): 228 to 611 s each on 16 vCPUs (AMD EPYC).", "rev-vdW-DF2 relaxation of a slab in our DFT code (64 atoms): 17 s on 16 vCPUs (AMD EPYC).", "rev-vdW-DF2 single point on a slab in our DFT code, with a search for lower electronic states, 3 runs (64 to 73 atoms): 11 to 349 s each on 16 vCPUs (AMD EPYC).", "r²SCAN+rVV10 single point on a slab in our DFT code, with a search for lower electronic states, 2 runs (64 to 73 atoms): 66 to 124 s each on 16 vCPUs (AMD EPYC).", "optB88-vdW single point on a slab in our DFT code, with a search for lower electronic states, 2 runs (64 to 73 atoms): 23 to 42 s each on 16 vCPUs (AMD EPYC).", "RPBE single point on a slab in our DFT code, with a search for lower electronic states, 2 runs (64 to 73 atoms): 18 to 36 s each on 16 vCPUs (AMD EPYC).", "searches for saddles and their ends with a learned potential, and not DFT (73 atoms): 22 s on one shared H100.", "rev-vdW-DF2 force constants of an adsorbate by finite differences in our DFT code, 2 runs (73 atoms): 321 to 422 s each on 16 vCPUs (AMD EPYC)."]}